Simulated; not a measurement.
{"material": "amorphous B₅₃Mg₄₇ oxide", "nominal_atomic_percent": {"B": 23.4, "Mg": 20.75, "O": 55.85}, "how_its_cells_were_made": "The learned potential PET-MAD-S 1.6 cooled 6 melts of about 102 atoms (starting temperature 2800 to 3300 K) at 76 to 92 K/ps, with its pressure corrected to DFT's, to 45% of their starting temperature, and then to 300 K in a few ps. VASP, in r²SCAN+rVV10 without spin, then relaxed each glass's atoms and volume at 0 K. Springs kept the hot anions from pairing. So fast a quench leaves more disorder than a real glass has, and the composition may really crystallise or unmix.", "cell": "Number 4 of 6. One cell's values scatter about the glass's.", "atoms_in_the_cell": {"B": 24, "Mg": 22, "O": 58}, "structure": {"method": "A learned potential's quench, last relaxed in r²SCAN+rVV10 by our DFT code.", "cubic_cell_side_angstrom": 10.378, "positions_angstrom": {"B": [[4.0, 5.08, 7.77], [2.46, 5.27, 9.74], [7.5, 1.83, 9.46], [3.77, 6.3, 6.27], [6.29, 4.74, 7.37], [8.8, 4.85, 3.66], [1.04, 2.6, 5.8], [4.62, 4.8, 2.15], [0.33, 0.33, 4.42], [0.52, 4.73, 0.99], [6.31, 1.91, 3.97], [6.74, 8.66, 10.1], [1.06, 2.51, 2.28], [8.79, 4.68, 10.05], [0.01, 6.69, 6.58], [9.92, 7.08, 4.18], [2.44, 1.96, 9.67], [0.97, 6.84, 2.3], [0.98, 9.2, 0.24], [3.11, 1.77, 7.24], [6.56, 10.18, 5.01], [7.48, 7.52, 3.55], [0.98, 9.29, 8.02], [4.95, 9.85, 2.9]], "Mg": [[9.03, 1.92, 3.78], [8.82, 9.73, 9.29], [3.75, 7.67, 1.04], [4.8, 2.98, 9.62], [1.98, 8.48, 5.31], [6.77, 6.56, 1.25], [2.45, 10.21, 2.6], [8.01, 6.34, 8.54], [6.1, 1.94, 6.91], [1.76, 4.87, 3.66], [8.81, 4.27, 6.34], [2.42, 7.45, 8.4], [0.06, 1.48, 7.78], [9.31, 9.09, 2.31], [7.27, 3.7, 1.65], [6.6, 0.79, 1.44], [9.77, 2.01, 0.27], [7.27, 7.44, 5.96], [0.73, 4.49, 8.18], [3.77, 3.31, 5.0], [3.93, 2.43, 2.16], [4.46, 7.01, 3.66]], "O": [[5.07, 2.36, 3.92], [9.96, 5.62, 3.98], [6.8, 1.22, 5.15], [1.83, 1.72, 6.76], [7.66, 7.98, 2.28], [5.66, 7.99, 0.19], [7.69, 8.09, 9.22], [9.59, 4.08, 0.64], [6.08, 9.93, 3.7], [1.8, 3.46, 5.01], [3.91, 4.92, 6.25], [2.02, 9.07, 1.09], [0.16, 7.75, 3.01], [4.7, 0.47, 1.99], [0.17, 1.57, 5.09], [6.6, 6.04, 7.19], [8.59, 7.58, 4.42], [0.09, 3.26, 6.78], [3.45, 7.14, 5.3], [4.04, 8.82, 2.95], [9.07, 6.38, 6.75], [1.98, 8.98, 7.18], [6.34, 7.13, 4.18], [3.32, 1.6, 8.6], [6.77, 9.36, 6.0], [6.29, 1.88, 8.86], [1.08, 1.85, 9.54], [10.1, 9.68, 0.53], [10.19, 1.98, 2.15], [4.92, 6.12, 1.94], [9.19, 4.69, 8.75], [7.2, 1.99, 2.92], [7.62, 2.2, 0.41], [2.14, 1.79, 2.63], [7.59, 5.26, 10.36], [2.94, 6.45, 10.09], [8.7, 3.74, 4.45], [5.19, 4.45, 8.25], [7.16, 9.92, 0.14], [1.24, 8.75, 9.31], [4.19, 2.05, 6.49], [1.32, 4.64, 10.13], [9.54, 10.34, 3.8], [0.97, 6.35, 7.49], [0.39, 7.33, 5.38], [1.51, 10.04, 4.32], [3.96, 6.58, 7.61], [10.19, 9.91, 7.81], [8.71, 1.42, 8.9], [1.17, 3.92, 2.04], [6.96, 3.71, 6.81], [3.77, 4.42, 3.16], [7.89, 5.19, 2.72], [5.24, 3.82, 1.35], [2.89, 4.59, 8.55], [0.33, 6.11, 1.34], [2.23, 6.63, 2.75], [3.19, 2.47, 0.29]]}}, "density": {"method": "The volume that VASP's r²SCAN+rVV10 gave after the learned potential's quench.", "known_error": "It was 4% from the measured density (root mean square) in 45 oxide glasses and dense films.", "g_per_cm3": 2.56}, "thermal_conductivity": {"method": "Calculated by the harmonic theory of Allen and Feldman, in r²SCAN+rVV10 without spin, by our plane-wave PAW DFT code. That relaxed the cell's atoms again at its volume, to 0.003 eV/Å, and found its force constants by perturbation theory, at 500 eV and Γ. They were interpolated to 4×4×4 wavevectors, with the long-ranged forces of the Born charges. A mode's diffusivity sums its couplings to the others by the heat flux, and we gave that sum's delta function a Gaussian's standard deviation of 1.5 meV, which is four spacings of the lower half of the modes. The modes have Bose–Einstein statistics, and the structure is frozen at every temperature. Anharmonicity, the long free paths of sound waves, any electrons' heat and a film's interfaces are left out.", "known_error": "It usually reads low, and it failed its check on films. For about 55 bulk oxide glasses at room temperature, it gave a median 0.8 of the measured value, and 0.65 to 1.1 for eight in ten. About a quarter of those were measured as diffusivities, which we multiplied by our own heat capacities. For 19 oxide and nitride films the median was 0.8 too, but that range was 0.5 to 1.6, and it predicted the changes between one laboratory's films no better than assuming none. In–Zn and In–Ga–Zn oxides read 0.45 to 0.75, and no oxide of Hf or Zr could be checked. Other temperatures are nearly unchecked, and the cold values can be much lower still, as Si₃N₄'s was at 100 K.", "at_300_k_w_per_m_k": 0.971, "along_x_y_and_z_at_300_k_w_per_m_k": [1.01, 0.857, 1.05], "by_temperature_w_per_m_k": {"100 K": 0.484, "150 K": 0.69, "200 K": 0.822, "250 K": 0.909, "300 K": 0.971, "400 K": 1.05, "500 K": 1.1, "600 K": 1.13}}, "dielectric_response": {"method": "Perturbation theory in r²SCAN+rVV10 by our DFT code, on a shifted 2×2×2 mesh, with the ions' part from the harmonic modes at Γ. One soft mode can dominate that part in a cell.", "known_error": "These weren't themselves checked against measurements. In 356 oxide cells both constants were a median 2% above those of a method in VASP, whose static constant erred by about 25% against measured oxides. That one was 1.6 to 1.8 times too high for five of nine films with much La or Zr, and only 0.4 to 0.6 of the four highest measured constants, those of Nb₂O₅, SrTa₂O₆, LaLuO₃ and a bismuth borate.", "electronic_dielectric_constant": 2.51, "static_dielectric_constant": 7.34, "mean_born_charges_e": {"B": 2.08, "Mg": 2.03, "O": -1.63}}, "run_times": ["r²SCAN+rVV10 relaxation, perturbation theory with a field and Allen–Feldman sums in our DFT code (104 atoms): 378 s on 16 vCPUs (AMD EPYC)."]}